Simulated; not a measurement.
{"formula": "BP", "space_group": "F-43m", "property": "a dopant's or impurity's charge states, levels and formation energy", "of": {"defect": "S on P's site"}, "series": ["Guests on P's site in BP (F-43m)", "S on P's site in different crystals"], "results": {"r²SCAN": {"method": {"name": "r²SCAN supercell at one k-point, searched from several starting structures in PBEsol, corrected for its size, and set against HSE06's band edges, with the energies of the states that are stable or nearly so from a larger supercell of 128 atoms at four k-points", "program": "VASP 6.6.1 for the supercells and the alignment of the band edges, and our DFT code for the host's permittivities, gap in HSE06 and competing phases, with our own scripts for the search, the relaxations and the size correction", "known_error": "As it's run here, 16 levels of single donors were 0.12 eV from measured ones on average, or 39% of their mean depth. It gave no value for 4 more, which may be the harder ones. The tests of the method as it's run here weren't blind: the calculation, and our rules for which values count, were refined after results on those cases had been seen, though nothing was fitted to them. With earlier builds and no larger supercell, a blind test missed our pass mark on 20 donors, whose depths were 0.15 eV from measured ones on average (75% of the mean depth). Formation energies were checked only for 8 interstitial 3d metals in Si, and were 0.43 eV (16%) from measured ones on average, and mostly too low.", "formation_energies": "They are VASP's, all lowered by 0.04 eV, which is our DFT code's difference from it on single points at a charge of +1, each with its own elements. That is because VASP's PAW files here are lighter."}, "values": {"host_band_gap_in_HSE06_eV": 1.96, "stable_charges": [1, 0], "further_charges_may_be_stable": true, "transition_levels": [{"charges": "+1/0", "rests_on": "a hydrogen-like model with r²SCAN's band mass", "above_valence_band_eV": 1.91, "below_conduction_band_eV": 0.06, "kind": "shallow donor"}], "formation_energy_with_fermi_level_at_valence_band_top_eV": {"+1": 0.23, "0": 2.14}, "formation_energy_with_fermi_level_in_mid_gap_eV": 1.21, "growth_for_these_energies": {"favours_the_defect": "most", "chemical_potentials_from_elements_at_0_K_eV": {"S": -0.69, "P": -0.7}, "in_equilibrium_with": ["solid BS from our own calculations"]}}, "bader_charges": {"method": "Bader's partition of r²SCAN's density in our DFT code, on VASP's structures and spins, in units of e. They are usually much smaller than formal charges.", "by_the_cell's_charge": {"+1": {"guest": -1.15, "atom_that_it_replaces": -0.68, "nearest_neighbours": [{"element": "B", "count": 4, "mean_charge": 0.69, "in_the_perfect_crystal": 0.68}]}}}, "second_code": {"method": "Our DFT code repeated the stable states in r²SCAN as single points on VASP's structures and spins, with its own PAW files and its own energies of the elements. It then searched each for a lower electronic state, with the spin free and the atoms held. The structures, the band edges, any change in a larger supercell and any hydrogen-like estimate are taken from the first calculation, so those aren't checked.", "formation_energy_from_the_elements_in_mid_gap": {"VASP_eV": 1.26, "dft_eV": 1.22, "difference_as_percent": -2.8}, "search_by_charge": {"+1": "It found no state more than 0.05 eV lower."}}}, "HSE06": {"method": {"name": "HSE06 supercell at one k-point, with the atoms relaxed from where r²SCAN left them after a search in PBEsol, and corrected for its size, with r²SCAN's changes of energy in a larger supercell of 128 atoms at four k-points", "program": "Our DFT code, after the semilocal runs in VASP 6.6.1, with our own scripts for the search, the relaxations and the size correction", "known_error": "As it's run here, 19 levels of single donors were 0.10 eV from measured ones on average, or 32% of their mean depth. It gave no value for 1 more, which may be the harder ones. The tests of the method as it's run here weren't blind: the calculation, and our rules for which values count, were refined after results on those cases had been seen, though nothing was fitted to them. With an earlier build of VASP, no larger supercell and the atoms held, a blind test missed our pass mark on 20 donors, whose depths were 0.13 eV from measured ones on average (59% of the mean depth)."}, "values": {"host_band_gap_eV": 1.96, "stable_charges": [1, 0], "further_charges_may_be_stable": true, "transition_levels": [{"charges": "+1/0", "rests_on": "a hydrogen-like model with r²SCAN's band mass", "above_valence_band_eV": 1.91, "below_conduction_band_eV": 0.06, "kind": "shallow donor"}]}}, "DD-RSH-CAM": {"method": {"name": "DD-RSH-CAM supercell at one k-point, with the atoms relaxed from where r²SCAN left them after a search in PBEsol, and corrected for its size, with r²SCAN's changes of energy in a larger supercell of 128 atoms at four k-points", "program": "Our DFT code, after the semilocal runs in VASP 6.6.1, with our own scripts for the search, the relaxations and the size correction", "known_error": "As it's run here, 20 levels of single donors were 0.15 eV from measured ones on average, or 50% of their mean depth, and mostly too deep. The tests of the method as it's run here weren't blind: the calculation, and our rules for which values count, were refined after results on those cases had been seen, though nothing was fitted to them. With an earlier build of VASP, no larger supercell and the atoms held, a blind test missed our pass mark on 17 donors, whose depths were 0.19 eV from measured ones on average (79% of the mean depth)."}, "values": {"stable_charges": null, "transition_levels": null}}}, "agreement": "The functionals r²SCAN and HSE06 agree that this defect can turn positive (a donor level), and that it is stable at a charge of +1 and 0. A level counts here however deep it is, and needn't dope the crystal. Further charges may be stable in each. The defect has no settled list of charges in DD-RSH-CAM. The one level that can be compared is (+1/0): r²SCAN and HSE06 make it shallow by the same hydrogen-like model, and differ by under 1% of the gap. Levels that aren't settled in DD-RSH-CAM are left out of this comparison, and may differ more. These results aren't independent: the hybrids start from r²SCAN's structures and spins, or from each other's, and try no other charge, and r²SCAN takes HSE06's band edges.", "formation_energy_from_the_elements_in_mid_gap": {"about": "The guest comes from its element at 0 K, and any atom that it replaces returns to its own, so no compound limits their chemical potentials. The Fermi level is in the middle of HSE06's gap, and each method has its own lowest charge there. The elements have r²SCAN's structures and magnetic orders in each method, but for weak moments and moves worth under 0.05 eV, and any change that r²SCAN found in a larger supercell is added in each. Unless it's noted otherwise, the r²SCAN and rev-vdW-DF2 values are VASP's, shifted by our DFT code's difference from it on single points in r²SCAN. The HSE06 value comes from the same code and supercells as its levels, with no dispersion forces. The rev-vdW-DF2 value comes from single points in VASP on r²SCAN's structures and spins, at each charge within 0.5 eV of the lowest in r²SCAN. HSE06's and rev-vdW-DF2's formation energies haven't been checked against measurements.", "r²SCAN": {"program": "VASP, shifted towards our DFT code", "charge": 1, "energy_eV": 1.22}, "HSE06": {"program": "our DFT code", "charge": 1, "energy_eV": 1.3, "by_charge_with_fermi_level_at_valence_band_top_eV": {"+1": 0.32}}, "rev-vdW-DF2": {"program": "VASP, shifted towards our DFT code", "charge": 1, "energy_eV": 1.17}, "agreement": {"on_the_sign": "they agree", "spread_eV": 0.13, "spread_as_percent_of_the_mean_size": 11}}, "explaining_quantities": {"about": "These are for the first supercell, and the charges that came out stable, except those whose energy is only an estimate. Each functional relaxes from the last one's structure, and stops once it's predicted to gain under 8 meV more (16 in r²SCAN, after its first step), so distances may be a few hundredths of an Å off its own minimum, or still the last one's. One k-point can split bonds that should be equal, by as much as 6% for a soft centre in a narrow gap, and so a splitting of that size doesn't show a real distortion. A guest's move off its site may be false too. Orbitals are Kohn–Sham ones at the supercell's one k-point, which misses the band edges, and count from that functional's own valence-band top with no correction for the cell's charge, so they aren't transition levels. The nearest atoms needn't all be bonded.", "host_band_edges_on_r²SCAN's_structure_with_the_mean_potentials_aligned": {"r²SCAN": {"valence_band_top_eV": 0.0, "conduction_band_bottom_eV": 1.44}, "HSE06": {"valence_band_top_eV": -0.38, "conduction_band_bottom_eV": 1.58}}, "host_static_permittivity_in_r²SCAN_principal_values": [8.8, 8.8, 8.8], "r²SCAN": {"moments_and_shares": "within VASP's atomic spheres", "nearest_atoms_of_the_replaced_atom_Å": {"B": [1.96, 1.96, 1.97, 1.97]}, "by_charge": {"+1": {"no_atom_moved_in_this_functional": true, "nearest_atoms_Å": {"B": [1.98, 1.98, 1.99, 1.99]}, "guest_off_its_site_Å": 0.01, "largest_move_of_a_host_atom_Å": 0.03, "the_cell's_moment_μB": 0, "highest_filled_orbital": {"eV": -0.4, "percent_on_the_guest": 1}, "lowest_empty_orbital": {"eV": 1.86, "percent_on_the_guest": 8}}}}, "HSE06": {"moments_and_shares": "Hirshfeld's and Voronoi's, in our DFT code", "nearest_atoms_of_the_replaced_atom_Å": {"B": [1.96, 1.96, 1.97, 1.97]}, "by_charge": {"+1": {"no_atom_moved_in_this_functional": true, "nearest_atoms_Å": {"B": [1.98, 1.98, 1.99, 1.99]}, "guest_off_its_site_Å": 0.01, "largest_move_of_a_host_atom_Å": 0.03, "the_cell's_moment_μB": 0, "highest_filled_orbital": {"eV": -0.48, "percent_on_the_guest": 1}, "lowest_empty_orbital": {"eV": 2.42, "percent_on_the_guest": 5}}}}, "DD-RSH-CAM": {"moments_and_shares": "Hirshfeld's and Voronoi's, in our DFT code", "nearest_atoms_of_the_replaced_atom_Å": {"B": [1.96, 1.96, 1.97, 1.97]}, "by_charge": {"+1": {"is_settled": false, "no_atom_moved_in_this_functional": true, "nearest_atoms_Å": {"B": [1.98, 1.98, 1.99, 1.99]}, "guest_off_its_site_Å": 0.01, "largest_move_of_a_host_atom_Å": 0.03, "the_cell's_moment_μB": 0, "highest_filled_orbital": {"eV": -0.47, "percent_on_the_guest": 1}, "lowest_empty_orbital": {"eV": 2.4, "percent_on_the_guest": 5}}, "0": {"is_settled": false, "no_atom_moved_in_this_functional": true, "nearest_atoms_Å": {"B": [1.99, 1.99, 1.99, 2.0]}, "guest_off_its_site_Å": 0.0, "largest_move_of_a_host_atom_Å": 0.04, "the_cell's_moment_μB": 1, "moment_on_the_guest_μB": 0.07, "highest_filled_orbital": {"eV": 1.83, "percent_on_the_guest": 6}, "lowest_empty_orbital": {"eV": 2.47, "percent_on_the_guest": 4}}}}}, "structure": {"host": {"relaxed_in": "r²SCAN", "relaxed_by": "our DFT code", "cell": {"a": 4.536}, "sites": [["B", "4a", 0, 0, 0], ["P", "4c", 0.25, 0.25, 0.25]], "starting_structure": "a measured one from the Crystallography Open Database"}, "defect_in_r²SCAN": {"supercell_vectors_Å": [[-6.804, 0.0, 6.804], [0.0, 6.804, 6.804], [-6.804, 6.804, 0.0]], "the_16_nearest_atoms_from_the_guest_by_charge_Å": {"+1": [["B", -1.14, -1.14, -1.15], ["B", 1.14, 1.14, -1.15], ["B", 1.15, -1.15, 1.15], ["B", -1.15, 1.15, 1.15], ["P", -2.27, -0.01, 2.26], ["P", 2.27, 0.01, 2.26], ["P", -0.01, -2.27, 2.26], ["P", -2.27, -2.27, 0.0], ["P", 0.01, 2.28, 2.26], ["P", 2.27, 2.27, 0.0], ["P", 2.27, -2.27, -0.02], ["P", -2.27, 2.28, -0.02], ["P", -2.27, 0.01, -2.28], ["P", 0.02, -2.27, -2.28], ["P", 2.27, -0.01, -2.28], ["P", -0.01, 2.27, -2.28]]}}}, "notes": {"on all the methods": ["Charges from +1 to −1 were calculated, in a supercell of 54 atoms whose images lie 9.6 Å apart. There, at one mean-value k-point, away from Γ, VASP relaxed 18 defect structures with PBEsol, and then, with r²SCAN, the best at each charge that the defect held. A relaxation stops, often at its first step in the second functional, once it is predicted to gain under 4 meV more in the first or 8 meV in the second (16 after its first step), and that gain is counted. One that runs out of steps may have up to 50 meV left. The size correction (after Kumagai and Oba) uses a static permittivity of 8.8. Of the structures in PBEsol, 8 began from random distortions, at charges of +1 and 0. Where PBEsol left other forms near the best there, the lowest few were relaxed in r²SCAN too. That stage found no clearly lower state that is counted.", "Every value leaves out spin–orbit coupling, which in r²SCAN hardly changes the host's gap.", "The host was relaxed with its symmetry kept. On a coarser k-mesh that both codes took, VASP's gap with the supercell's PAW files differs from our DFT code's in HSE06 by −0.009 eV (−0.5%), and in DD-RSH-CAM by +0.012 eV (+0.6%).", "DD-RSH-CAM's share of exact exchange comes from the electronic permittivity in r²SCAN, and wasn't made self-consistent. Fitted to the screening in the random-phase approximation on r²SCAN's bands, its inverse range is 1.42 Å⁻¹.", "The search can still miss a lower structure. In 91 settled defects of a random sample, twelve further random starting structures at each charge that they held lowered the least energy at some Fermi level by over 0.1 eV in 11, in r²SCAN's first supercell. The median of those falls was 0.4 eV (17% of the gap), and the largest 1.9 eV. Counting unstable charges too, 27 of 424 states fell by over 0.1 eV. This record's values include no such further random structures.", "To scale any error here, 0.1 eV is 5.1% of this crystal's gap in HSE06. The tests and other runs of ours that the methods' notes cite mostly used earlier builds of the programs."], "on r²SCAN": ["Aligned by the mean electrostatic potential, HSE06's valence-band top lies 0.38 eV below r²SCAN's, and its conduction-band bottom 0.14 eV above r²SCAN's, whose gap is 1.44 eV with the supercell's settings. Unless it is said below, a deep level stays put while those edges move, so its depth changes by that edge's shift.", "With r²SCAN, VASP also relaxed the states that are stable or nearly so in a larger supercell, of 128 atoms whose images lie 12.8 Å apart, and corrected them likewise. That changed their energies by 0.00 eV at +1 and −0.06 eV at 0. In that cell they and the perfect crystal were last relaxed with four k-points in place of one, which by itself changed their energies by up to 0.01 eV, except that a state with a trapped or a widely spread carrier kept one, and takes that change from a state without it. The results include those changes, while the structures are the first cell's. Any other charge takes the change of the nearest one that was repeated. Counting from the valence-band top, the first cell alone gave (+1/0) shallow, about 0.055 eV from the conduction-band bottom by a hydrogen-like model.", "The level (+1/0) is shallow: no deeper state of its electron was found by a search that began in PBEsol, and a hydrogen-like model with a calculated band mass of 0.31 free-electron masses binds it by roughly 0.055 eV.", "At a charge of +1, it has 4 B at 1.99 Å, where P had 4 B at 1.96 Å.", "At a charge of −1 the extra electrons spread widely from each of the search's usual starting structures that settled in PBEsol, whose conduction band lies too low. So four distorted starting structures were relaxed again at a k-point where that band lies 0.20 eV higher. None gave a settled structure with those electrons localised in the gap. A DX centre isn't ruled out.", "With the Fermi level at the valence-band top, the formation energy is 4.87 eV at a charge of −1. By these runs that charge is never stable, and in a larger cell the defect may not keep it.", "The chemical potentials rest on energies at 0 K in r²SCAN, by our DFT code, of the elements, the host and any competing phases, each relaxed within its symmetry and searched for lower magnetic states in small cells. Those phases were picked from lists of known and predicted crystals by earlier calculations and learned potentials' estimates, so one may have been missed. Unmeasured cells that seem to be only the host with a little of the guest weren't counted.", "The formation energy depends only on the difference between the two chemical potentials, and other pairs may give the same.", "The potentials depend on a compound of which our lists have no measured structure. If it isn't really so stable, the defect would usually cost less.", "Only the nearest neighbours are listed, so longer bonds may be left out."], "on HSE06": ["Our DFT code then relaxed the perfect cell and three of the defect's structures in HSE06, on the same lattice. The perfect cell's atoms hardly moved. The valence-band top is the perfect cell's highest level, moved by HSE06's step from its k-point to the true top, and the gap of 2.0 eV is HSE06's by our DFT code.", "At each structure's end our DFT code searched for a lower electronic state, with the net spin free. The atoms were held in that search, so it can miss a state that is lower only once they have moved. For the states that count it found none more than 0.03 eV lower.", "With r²SCAN, VASP also relaxed the states that are stable or nearly so in a larger supercell, of 128 atoms whose images lie 12.8 Å apart, and corrected them likewise. That changed their energies by 0.00 eV at +1 and −0.06 eV at 0. In that cell they and the perfect crystal were last relaxed with four k-points in place of one, which by itself changed their energies by up to 0.01 eV, except that a state with a trapped or a widely spread carrier kept one, and takes that change from a state without it. HSE06 wasn't run in that cell, and its energies at those charges are given the same changes. Any other charge takes the change of the nearest one that was repeated.", "As the Fermi level rises through the gap, the defect's charge goes from +1 to 0. (+1/0) is shallow: no deeper state of its electron was found, and a hydrogen-like model with a calculated band mass of 0.31 free-electron masses binds it by roughly 0.055 eV. No negative state was found to be stable in the gap (though the crossing (+1/−1) lies only 0.24 eV inside the conduction band).", "Counting from the valence-band top, the study from r²SCAN's energies, in the same gap, has (+1/0) shallow, about 0.055 eV from the conduction-band bottom by a hydrogen-like model.", "At a charge of +1, it has 4 B at 1.99 Å, where P had 4 B at 1.96 Å.", "The defect's own relaxation in HSE06 gained 0.00 eV at +1, 0.00 eV at 0 and 0.00 eV at −1.", "At a charge of −1 the extra electrons spread widely from each of the search's usual starting structures that settled in PBEsol, whose conduction band lies too low. So four distorted starting structures were relaxed again at a k-point where that band lies 0.20 eV higher. None gave a settled structure with those electrons localised in the gap. A DX centre isn't ruled out.", "A shallow level's depth isn't the hybrid's own, since the model takes the mass and permittivity that the study in r²SCAN used.", "Only the nearest neighbours are listed, so longer bonds may be left out."], "on DD-RSH-CAM": ["Our DFT code then relaxed the perfect cell and three of the defect's structures in DD-RSH-CAM, on the same lattice. The perfect cell's atoms hardly moved. The valence-band top is the perfect cell's highest level, moved by DD-RSH-CAM's step from its k-point to the true top, and the gap of 2.0 eV is DD-RSH-CAM's by our DFT code. DD-RSH-CAM's share of exact exchange falls from 100% at short range to 11% at long range, which is the inverse of the crystal's electronic permittivity, and is half way between at 0.3 Å.", "At each structure's end our DFT code searched for a lower electronic state, with the net spin free. The atoms were held in that search, so it can miss a state that is lower only once they have moved. For the states that count it found none more than 0.03 eV lower.", "With r²SCAN, VASP also relaxed the states that are stable or nearly so in a larger supercell, of 128 atoms whose images lie 12.8 Å apart, and corrected them likewise. That changed their energies by 0.00 eV at +1 and −0.06 eV at 0. In that cell they and the perfect crystal were last relaxed with four k-points in place of one, which by itself changed their energies by up to 0.01 eV, except that a state with a trapped or a widely spread carrier kept one, and takes that change from a state without it. DD-RSH-CAM wasn't run in that cell, and its energies at those charges are given the same changes. Any other charge takes the change of the nearest one that was repeated.", "Its levels in DD-RSH-CAM aren't settled, since at a charge of 0 a carrier has a wide orbital, which in so small a cell gains up to 0.2 eV too much by exchange with itself.", "Counting from the valence-band top, the study from r²SCAN's energies, in HSE06's gap of 2.0 eV, has (+1/0) shallow, about 0.055 eV from the conduction-band bottom by a hydrogen-like model.", "These further numbers aren't settled. By DD-RSH-CAM's own states, at +1, 0 and −1, (+1/0) lies 0.09 eV below the conduction-band bottom. The energy of so spread an electron depends on the cell. At its one k-point, the perfect crystal's lowest empty level lies 0.59 eV above the conduction-band bottom, and the electron gains up to 0.25 eV by exchange with itself."]}, "run_times": ["HSE06 single point, with a search for lower states, in our DFT code (54 atoms): 39 s on 8 vCPUs (AMD EPYC).", "HSE06 relaxation, with a search for lower states, in our DFT code, 4 runs (54 atoms): 28 to 121 s each on 8 vCPUs (AMD EPYC, Intel Xeon).", "HSE06 band edges of the host in our DFT code (2 atoms): 4 s on 16 vCPUs (AMD EPYC).", "DD-RSH-CAM single point, with a search for lower states, in our DFT code (54 atoms): 41 s on 8 vCPUs (AMD EPYC).", "DD-RSH-CAM relaxation, with a search for lower states, in our DFT code, 4 runs (54 atoms): 19 to 93 s each on 8 vCPUs (AMD EPYC, Intel Xeon).", "DD-RSH-CAM band edges of the host in our DFT code (2 atoms): 5 s on 16 vCPUs (AMD EPYC).", "HSE06 single point of a reference in our DFT code, 2 runs (4 to 32 atoms): 9 to 44 s each on 8 vCPUs (AMD EPYC).", "r²SCAN single point, with a search for lower states, in our DFT code, 2 runs (54 atoms): 17 to 22 s each on 8 vCPUs (AMD EPYC).", "r²SCAN single point of a reference in our DFT code, 2 runs (4 to 32 atoms): 3 to 5 s each on 8 vCPUs (AMD EPYC)."]}